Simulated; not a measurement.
{"formula": "C8H7NO3", "space_group": "Pc", "property": "relaxed structure and formation energy", "method": {"name": "r²SCAN+rVV10", "program": "dft", "known_error": "On molecular and organic crystals with hydrogen in our tests, none with a Hubbard U, it put 14 formation energies 0.1 eV per atom below their measured enthalpies, and made volumes 5% too small, on average. Its competing phases and elements may have used any of our builds. Put on one zero, their energies agreed within 0.13 meV per atom in nine of ten, but about one magnetic run in fifty ended in another state."}, "notes": ["The hull is built from a list of measured and predicted phases of these elements, in the same method. Most of those were relaxed by a learned potential and then loosely by DFT, which in a few left the potential's cell as it was.", "The formation energy leaves out zero-point energy, which matters with so much hydrogen, and in our tests those of compounds rich in N–H bonds lay 0.06 to 0.19 eV per atom below their measured enthalpies.", "The cohesive energy is relative to free atoms, and not to free molecules.", "An organic compound can lie far above the hull and still keep, since its bonds change only over high barriers.", "The groups are judged by their atoms' distances, and leave out bonds to metals.", "A label such as C1 counts that element's sites, in the structure's order.", "The formation energy is relative to graphite, H₂ molecules, O₂ molecules and N₂ molecules.", "Our list of phases has no other structure of this formula, so none was compared.", "In a crystal of molecules, the gap in r²SCAN+rVV10 was typically 35 to 45% narrower than by G₀W₀ in our tests."], "values": {"formation_energy_eV_per_atom": -0.376, "energy_above_hull_meV_per_atom": 175, "cohesive_energy_eV_per_atom": 5.18, "band_gap_eV": 3.33, "gap_is_direct": true, "least_direct_gap_eV": 3.33, "density_g_per_cm3": 1.61, "volume_Å3_per_atom": 8.96, "magnetic_order": "none", "covalent_groups_of_non_metals_per_formula_unit": {"C8H7NO3": 1}, "dimensions_of_bonding": 0, "is_polar": true, "nearest_neighbours_Å": {"H–O": 1.01, "H–N": 1.02, "C–H": 1.08, "C–O": 1.23, "C–N": 1.34, "C–C": 1.38}, "neighbours": {"C1": "2 O at 1.23 and 1.32 Å (123° apart) and 1 C at 1.47 Å", "C2": "3 C (2 at 1.40 and 1 at 1.47 Å)", "C3, C4, C5 and C6": "1 H at 1.08 Å and 2 C at 1.38 to 1.40 Å (C–C–C 119 to 121°)", "C7": "1 N at 1.40 Å and 2 C at 1.40 Å", "C8": "1 H at 1.10 Å, 1 O at 1.24 Å and 1 N at 1.34 Å (O–C–N 126°)", "H1, H2, H3, H4 and H6": "1 C at 1.08 to 1.10 Å", "H5": "1 N at 1.02 Å, facing 1 O at 1.91 Å (N–H···O 142°)", "H7": "1 O at 1.01 Å, facing 1 O at 1.57 Å (O–H···O 167°)", "O1 and O2": "1 C at 1.23 to 1.24 Å", "O3": "1 H at 1.01 Å and 1 C at 1.32 Å", "N": "1 H at 1.02 Å and 2 C at 1.34 and 1.40 Å (C–N–C 129°)"}, "lowest_mixture_of_other_formulas": [{"formula": "(NH4)2CO3·H2O", "space_group": "Pnma", "share_of_atoms": 0.447, "formation_energy_eV_per_atom": -0.855, "structure_is_from": "OQMD"}, {"formula": "C", "share_of_atoms": 0.395}, {"formula": "H2O", "space_group": "R-3", "share_of_atoms": 0.158, "formation_energy_eV_per_atom": -1.067, "structure_is_from": "the Materials Project"}], "energy_above_that_mixture_meV_per_atom": 175}, "measured": ["Measured at 293 K: a = 8.060 Å, b = 3.863 Å, c = 11.812 Å and β = 90.16° (Acta Crystallographica C, 2001; COD 2011704). The relaxed volume is 7.4% smaller. In the measured cell, the relaxed fractional coordinates put every atom but H within 0.14 Å of its measured place, and every H within 0.33 Å. A measured place of H is often rough, above all where it was found with X-rays, which hardly see H and put it too near the atom that it is bonded to.", "Measured: volume 9.68 Å³/atom (293 K, diffraction)."], "structure": {"cell": {"a": 8.115, "b": 3.671, "c": 11.431, "beta": 89.7}, "sites": [["C", "2a", 0, 0.0373, 0], ["C", "2a", 0.1656, 0.1531, 0.0368], ["C", "2a", 0.2172, 0.0759, 0.1503], ["C", "2a", 0.2745, 0.3252, 0.9594], ["C", "2a", 0.375, 0.1617, 0.1866], ["C", "2a", 0.4326, 0.4101, 0.9942], ["C", "2a", 0.4841, 0.3278, 0.1078], ["C", "2a", 0.7363, 0.3211, 0.2283], ["H", "2a", 0.132, 0.0559, 0.7101], ["H", "2a", 0.2348, 0.3911, 0.8715], ["H", "2a", 0.4148, 0.0969, 0.2742], ["H", "2a", 0.5176, 0.4576, 0.4342], ["H", "2a", 0.7085, 0.4144, 0.5792], ["H", "2a", 0.8613, 0.4331, 0.2247], ["H", "2a", 0.8487, -0.0305, 0.3713], ["O", "2a", 0.69, 0.1196, 0.309], ["O", "2a", 0.9075, 0.1413, 0.563], ["O", "2a", 0.96, 0.1365, 0.8926], ["N", "2a", 0.6451, 0.4254, 0.1368]], "relaxed_in": "r²SCAN+rVV10", "before_relaxation": {"source": "a measured one from the Crystallography Open Database", "space_group": "Pc", "cell": {"a": 8.06, "b": 3.863, "c": 11.812, "beta": 90.16}, "sites": [["C", "2a", 0, 0.0236, 0], ["C", "2a", 0.166, 0.1414, 0.0358], ["C", "2a", 0.2171, 0.0814, 0.1468], ["C", "2a", 0.2746, 0.3066, 0.9623], ["C", "2a", 0.3739, 0.1755, 0.184], ["C", "2a", 0.4316, 0.4029, 0.9977], ["C", "2a", 0.4818, 0.3352, 0.1085], ["C", "2a", 0.7343, 0.3455, 0.2283], ["H", "2a", 0.1444, 0.0242, 0.6971], ["H", "2a", 0.2412, 0.353, 0.8884], ["H", "2a", 0.4066, 0.1327, 0.2583], ["H", "2a", 0.5035, 0.4876, 0.4477], ["H", "2a", 0.689, 0.4098, 0.5944], ["H", "2a", 0.8417, 0.4328, 0.2325], ["H", "2a", 0.883, 0.0122, 0.3724], ["O", "2a", 0.6908, 0.1527, 0.3053], ["O", "2a", 0.9064, 0.1352, 0.5607], ["O", "2a", 0.9634, 0.1018, 0.8931], ["N", "2a", 0.6433, 0.4428, 0.139]]}}, "notes_on_the_results": {"notes": ["DFT reaches this structure both by itself and after a learned potential has taken the relaxation's first steps. No distortion of lower symmetry was looked for, except any that an order of spins or orbitals brings, so the crystal may be unstable against one.", "Its volume ends 7% smaller than in the measured structure from which it began. The calculation leaves out thermal and zero-point expansion.", "The strongest bonds, judged by their lengths, form separate C₈H₇O₃N groups, and the shortest contact between those is H–O at 1.57 Å. Between atoms other than H it is O–O at 2.57 Å.", "No moments survive from a start with parallel spins.", "The band gap is direct, at the zone-boundary point k = (0.5, 0, 0). Here k is in the reciprocal axes of the conventional cell."]}, "run_times": {"relaxation_and_ground_state": ["The learned potential PET-MAD, first guess at the structure, which DFT may not use (38 atoms): 25 s on 4 vCPUs (AMD EPYC).", "r²SCAN+rVV10 single point, 2 runs (38 atoms, 24 k-points, spin-polarised): 10 to 15 s each on 16 vCPUs (AMD EPYC).", "r²SCAN+rVV10 relaxation, 5 runs (38 atoms): from 9 s (20 k-points, 4 steps) to 37 s (24 k-points, 12 steps) on 16 vCPUs (AMD EPYC), summing to 83 s.", "r²SCAN+rVV10 single point with band energies, 3 runs (38 atoms, 24 k-points): from 9 s (bands at 17 k-points) to 27 s (bands at 86 k-points) on 16 vCPUs, summing to 46 s.", "Together these used 43 vCPU-minutes."]}}